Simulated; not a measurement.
{"formula": "Mg3Zr2Ti2", "space_group": "Cmmm", "property": "electric field gradients and quadrupole couplings", "method": {"name": "r²SCAN", "program": "dft", "known_error": "In our tests on 74 crystals, 83 quadrupole couplings of various elements lay typically 10% from the measured ones, and within 25% four times in five, though small ones can be far off."}, "notes": ["The gradients are for atoms at rest. Vzz is the tensor's principal value of largest size. A coupling is the size of eQVzz/h, for the isotope's tabulated quadrupole moment Q (Stone, IAEA, INDC(NDS)-0833, 2021). A site's number counts its element's sites in the structure's order."], "caution": "Some of these results are doubtful; see the notes after them.", "values": {"sites": {"Mg1": {"Vzz_1e21_V_per_m2": -0.5, "asymmetry": 0.01, "isotope": "25Mg", "quadrupole_coupling_size_MHz": 2.4, "highest_NQR_line_MHz": 0.72}, "Mg2": {"Vzz_1e21_V_per_m2": -0.93, "asymmetry": 0.05, "isotope": "25Mg", "quadrupole_coupling_size_MHz": 4.49, "highest_NQR_line_MHz": 1.35}, "Zr": {"Vzz_1e21_V_per_m2": -2.48, "asymmetry": 0.71, "isotope": "91Zr", "quadrupole_coupling_size_MHz": 10.5, "highest_NQR_line_MHz": 2.92}, "Ti": {"Vzz_1e21_V_per_m2": 0.6, "asymmetry": 0.47, "Vzz_axis": "along c (towards a neighbouring Ti)", "isotope": "49Ti", "quadrupole_coupling_size_MHz": 3.6, "highest_NQR_line_MHz": 0.755}}}, "structure": {"cell": {"a": 3.007, "b": 33.489, "c": 2.978}, "sites": [["Mg", "2a", 0, 0, 0], ["Mg", "4j", 0, 0.4277, 0.5], ["Zr", "4i", 0, 0.1487, 0], ["Ti", "4j", 0, 0.289, 0.5]], "relaxed_in": "r²SCAN", "starting_structure": "a calculated one from the Alexandria database"}, "ground_state": {"method": "r²SCAN", "program": "dft", "energy_above_hull_meV_per_atom": 108, "magnetic_order": "none"}, "notes_on_the_results": {"notes": ["At Mg1, Mg2 and Zr, a coarser mesh of k-points may change the gradient by up to a quarter, or by 0.04 × 10²¹ V/m² where it is small."]}, "run_times": {"this_property": ["r²SCAN single point with electric field gradients, 2 runs (7 atoms): 16 s (1,232 k-points) and 29 s (2,592 k-points) on 16 vCPUs (Intel Xeon)."]}}